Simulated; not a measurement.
{"formula": "CsCrSnF6", "space_group": "Cm", "property": "band gap", "method": {"name": "HSE06, without phonons or spin–orbit coupling, but for the values that name the coupling", "program": "dft", "known_error": "In our tests on 44 magnetic insulators of 3d metals, HSE06 missed the measured gap, mostly an edge of absorption, by 0.7 eV on average, and was usually too wide."}, "notes": ["The least direct gap is taken within one spin.", "HSE06's band edges were sought on its k-mesh, at points where the ground state's bands lie at or near their edges, and where its own levels pointed to a narrower gap. So a place that symmetry doesn't fix is usually taken from those bands, and is only rough.", "Excitations within a partly filled d shell can absorb light far below this gap.", "That is with the moments along c, and is only an estimate, since a magnet's band edges may be other states in the two methods.", "Coordinates of k are in the reciprocal axes of the conventional cell.", "The remaining notes are on the crystal's structure and ground state.", "r²SCAN+U can choose the wrong magnetic order, or give one to a crystal that really has none."], "caution": "The crystal's structure or ground state is in some doubt; see the notes after the results.", "values": {"band_gap_eV": 4.95, "gap_type": "indirect", "valence_top_at": "near k = (0.02, 0.65, 0.5)", "conduction_bottom_at": "zone-boundary point k = (0.5, 0.5, −0.5)", "least_direct_gap_eV": 5.02, "least_direct_gap_at": "zone-boundary point k = (0.5, 0.5, −0.5)", "band_gap_with_spin_orbit_eV": 4.94, "sizes_of_the_largest_moments_within_atomic_spheres_μB": {"Cr": 2.36}}, "structure": {"cell": {"a": 9.788, "b": 5.825, "c": 5.765, "beta": 90.06}, "sites": [["Cs", "2a", 0, 0, 0], ["Cr", "2a", 0.3475, 0, 0.4105], ["Sn", "2a", 0.6581, 0, 0.4949], ["F", "2a", 0.2123, 0, 0.6333], ["F", "2a", 0.5107, 0, 0.205], ["F", "4b", 0.25, 0.2411, 0.246], ["F", "4b", 0.4563, 0.2245, 0.5626]], "relaxed_in": "r²SCAN+U (U = 1 eV on Cr)", "starting_structure": "a calculated one from the Alexandria database"}, "ground_state": {"method": "r²SCAN+U", "program": "dft", "energy_above_hull_meV_per_atom": 21, "band_gap_eV": 3.66, "band_gap_with_spin_orbit_eV": 3.64, "magnetic_order": "ferromagnetic", "kind_of_order_is_decided_in_this_method": false}, "notes_on_the_results": {"notes": ["Both edges belong to the majority spin.", "The gap with spin–orbit coupling is HSE06's, less the 0.01 eV that the coupling takes from the gap in r²SCAN+U on this structure.", "The remaining notes are on the crystal's structure and ground state.", "The crystal's relaxation began in space group P1 with 9 atoms in the primitive cell, and ended within 0.03 Å of the higher symmetry of space group Cm.", "The magnetic order is undecided, since the lowest states are too close to rank with confidence.", "The gap depends on the order: in r²SCAN+U and on the same k-points, another state, with opposed spins and no net moment, has a gap that is 0.20 eV wider."]}, "run_times": {"this_property": ["HSE06 single point with band energies (9 atoms, 48 k-points, bands at 6 k-points, spin-polarised): 41 s on 16 vCPUs (Intel Xeon)."]}}